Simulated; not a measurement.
{"material": "amorphous Sc₀.₅Ti₀.₅O₁.₂₇N₀.₃₂ on monolayer WS₂", "family": "amorphous insulators on monolayer channels", "design": {"channel": "WS2", "host": "Ti", "guest": "Sc", "share": 0.5, "nitrogen": 0.2}, "what": "one periodic stack of amorphous Sc₀.₅Ti₀.₅O₁.₂₇N₀.₃₂ and monolayer WS₂, with two interfaces", "formula": "Sc23Ti23W12H8N15O62S24", "method": "A stack is periodic, with one perfect trigonal prismatic sheet of 12 formula units between the two faces of a film of the insulator. The film was melted and quenched alone by the learned potential PET-MAD, with every mass set to 25 u, and four hydrogens on each face, which extra anions balance (two H₂O in an oxide). Restraints kept it within 21 Å, the anions apart, and each hydrogen on an anion near its face. That potential, with D3's dispersion, laid the sheet on the film and set the stack's height. Then r²SCAN+rVV10 relaxed its atoms for up to about eight steps at Γ, and r²SCAN at one other k-point lined up the sheet and the film's middle by the potentials at their atoms. The insulator's edges are medians over 6 cells of the glass alone, which PET-MAD quenched and r²SCAN relaxed. They are from PBE0 with 1/ε∞ of exact exchange, in one snapshot of PET-MAD's zero-point and 300 K vibrations. The sheet is cut from the 2H crystal, as r²SCAN+rVV10 relaxes that. Its edges are the free sheet's in HSE06, each moved as spin–orbit coupling moves r²SCAN's. The code is our DFT code, but for the crystal, the spin–orbit shifts and the glass's ε∞, which are VASP's.", "check_against_measurements": {"summary": "This method failed its check, against 20 barriers for holes by photoemission on MoS₂ and WS₂ of one or more layers. A change of insulator was 1.31 eV off (root mean square), where 0.5 was allowed and predicting no change gives 1.28. The values were 1.0 eV off, and the worst, one each of TiO₂ and ZnO, 2.5 eV. Three changes of channel on silica were 0.95 eV off, against 0.57. Six conduction edges by internal photoemission were from 0.4 eV too low to 1.4 eV too high. These figures are from before hydrogen was tethered to the anions in the melt. The channel's gap, which the barrier for electrons subtracts, is unchecked, as are the density, the permittivity and the bonds.", "properties": {}}, "caveats": ["The barriers rest on the dipoles of the film's faces, which the potential and the assumed amount of hydrogen set, and the standard errors leave that out. The potential feels no long-range field, and nothing keeps a film unpolarised. So a stack's barriers are for the film's middle, between faces whose own can differ by 2 eV. An insulator that is grown on a sheet may meet it quite differently, and its screening of the sheet's gap isn't included.", "A stack has a gap if r²SCAN gives it over 0.3 eV at its one k-point. The others are averaged in, and the mean is unsound if they are the majority.", "By our own rule, a cell is partly crystallised if its cations' strongest Bragg peak is over half a perfect crystal's. Glassy ones have 0.15 to 0.4 of it, and some lie between.", "The hybrid's gaps of these glasses can miss those of real films by about 2 eV either way. Silica's is 9.9 eV against a measured 8.9 (Afanas'ev and Stesmans, 2000).", "The quick quench leaves defects in some films, such as molecules of water, or silicon with under four anions."], "this_stack": {"electron_barrier_ev": 0.738, "hole_barrier_ev": 1.178, "r2scan_gap_at_one_k_point_ev": 1.944}, "mean_of_all_stacks": {"electron_barrier_ev": 0.72, "hole_barrier_ev": 1.196, "percent_with_a_gap": 100.0}, "partly_crystallised": false, "strongest_bragg_peak_of_the_cations": 0.302, "closest_pair_across_without_hydrogen": {"atoms": "S–O", "angstrom": 2.73}, "hydrogens_on_no_anion": 0, "oxygens_with_two_or_more_hydrogens": 1, "quench_ps": 14.4, "structure_from_learned_potential": {"lattice_angstrom": [[10.97, 0.0, 0.0], [-5.485, 9.5, 0.0], [0.0, 0.0, 22.892]], "sites_fractional": [["W", 0.1759, 0.6189, 0.0672], ["S", 0.8449, 0.287, 0.9978], ["S", 0.8404, 0.2857, 0.1346], ["W", 0.3428, 0.9529, 0.0658], ["S", 0.0105, 0.6172, 0.9975], ["S", 0.0085, 0.6204, 0.134], ["W", 0.1758, 0.1186, 0.066], ["S", 0.842, 0.7855, 0.9958], ["S", 0.8435, 0.7857, 0.1293], ["W", 0.3431, 0.4514, 0.0679], ["S", 0.0108, 0.122, 0.9974], ["S", 0.0068, 0.1156, 0.1343], ["W", 0.5093, 0.7864, 0.0657], ["S", 0.1754, 0.4483, 0.0022], ["S", 0.1757, 0.4524, 0.1362], ["W", 0.5092, 0.2856, 0.066], ["S", 0.1775, 0.9539, 0.9967], ["S", 0.1749, 0.9513, 0.1336], ["W", 0.674, 0.6173, 0.0643], ["S", 0.3425, 0.2867, 0.9983], ["S", 0.3426, 0.2845, 0.1349], ["W", 0.8421, 0.9537, 0.0638], ["S", 0.5048, 0.6169, 0.9978], ["S", 0.5121, 0.6212, 0.1343], ["W", 0.6755, 0.1193, 0.0653], ["S", 0.3412, 0.7846, 0.9982], ["S", 0.3436, 0.7871, 0.1345], ["W", 0.8419, 0.4526, 0.0659], ["S", 0.5089, 0.1195, 0.9973], ["S", 0.5096, 0.1194, 0.1342], ["W", 0.0113, 0.7858, 0.0641], ["S", 0.6752, 0.4511, 0.9968], ["S", 0.6757, 0.4542, 0.1339], ["W", 0.0077, 0.2839, 0.0679], ["S", 0.6744, 0.9526, 0.9961], ["S", 0.6772, 0.9532, 0.1331], ["Sc", 0.1577, 0.2113, 0.842], ["O", 0.3102, 0.9619, 0.5873], ["N", 0.9741, 0.246, 0.854], ["Ti", 0.583, 0.2913, 0.6677], ["Ti", 0.6173, 0.6398, 0.7813], ["O", 0.13, 0.901, 0.3437], ["Sc", 0.2234, 0.7291, 0.7643], ["Sc", 0.2055, 0.9186, 0.507], ["O", 0.7796, 0.8228, 0.2495], ["O", 0.2641, 0.1365, 0.5043], ["Ti", 0.8192, 0.2366, 0.6531], ["O", 0.4317, 0.9487, 0.7541], ["Sc", 0.9987, 0.8317, 0.791], ["O", 0.0114, 0.578, 0.4069], ["O", 0.4983, 0.6343, 0.3001], ["O", 0.539, 0.0664, 0.489], ["Sc", 0.6562, 0.8292, 0.5487], ["O", 0.1354, 0.619, 0.5729], ["N", 0.964, 0.706, 0.624], ["O", 0.8804, 0.2711, 0.4142], ["O", 0.0079, 0.7313, 0.4932], ["O", 0.5598, 0.4324, 0.2866], ["O", 0.2486, 0.4106, 0.678], ["O", 0.3381, 0.0086, 0.4239], ["Ti", 0.7898, 0.9284, 0.4191], ["O", 0.8618, 0.4076, 0.8368], ["O", 0.7593, 0.0215, 0.7713], ["O", 0.0268, 0.5689, 0.7183], ["O", 0.7116, 0.5492, 0.5486], ["O", 0.9756, 0.2807, 0.3023], ["O", 0.517, 0.8953, 0.5852], ["O", 0.6026, 0.7617, 0.7274], ["O", 0.0485, 0.9423, 0.5568], ["O", 0.3252, 0.7237, 0.6811], ["Ti", 0.5124, 0.482, 0.582], ["Sc", 0.8327, 0.4776, 0.7633], ["Ti", 0.0726, 0.607, 0.4934], ["O", 0.8617, 0.2896, 0.7359], ["O", 0.4731, 0.4169, 0.498], ["Ti", 0.8105, 0.188, 0.8103], ["N", 0.4786, 0.6284, 0.5902], ["O", 0.1483, 0.8608, 0.7278], ["O", 0.5394, 0.4421, 0.6569], ["O", 0.0267, 0.3819, 0.6393], ["Ti", 0.5768, 0.0884, 0.5719], ["O", 0.2392, 0.5192, 0.4884], ["O", 0.7924, 0.6414, 0.7841], ["Ti", 0.3261, 0.5778, 0.8563], ["Sc", 0.2596, 0.3363, 0.5004], ["N", 0.6205, 0.1172, 0.6572], ["Ti", 0.8375, 0.4143, 0.4179], ["Ti", 0.0012, 0.5607, 0.6379], ["O", 0.1573, 0.1283, 0.6529], ["O", 0.0803, 0.7197, 0.8309], ["O", 0.9032, 0.6815, 0.302], ["O", 0.4527, 0.4974, 0.7567], ["O", 0.72, 0.7348, 0.4829], ["Sc", 0.3198, 0.1512, 0.5986], ["Sc", 0.055, 0.9054, 0.6627], ["O", 0.4844, 0.7679, 0.4806], ["Sc", 0.7676, 0.1358, 0.3389], ["O", 0.0929, 0.2171, 0.4451], ["Ti", 0.078, 0.2427, 0.3642], ["Sc", 0.9136, 0.2379, 0.4977], ["Sc", 0.788, 0.9341, 0.6925], ["N", 0.4447, 0.2805, 0.3841], ["O", 0.6322, 0.3293, 0.7477], ["Ti", 0.7431, 0.3908, 0.553], ["Ti", 0.4641, 0.9084, 0.4396], ["O", 0.9308, 0.9026, 0.7255], ["Ti", 0.5521, 0.2804, 0.3232], ["O", 0.6746, 0.377, 0.4639], ["O", 0.3828, 0.7601, 0.3753], ["O", 0.2284, 0.4462, 0.3723], ["O", 0.7688, 0.2014, 0.5623], ["Sc", 0.0826, 0.3852, 0.7327], ["O", 0.3306, 0.1926, 0.8025], ["Ti", 0.1107, 0.2625, 0.6267], ["Sc", 0.3452, 0.704, 0.5551], ["O", 0.9108, 0.1267, 0.6522], ["Sc", 0.394, 0.4256, 0.3382], ["Sc", 0.975, 0.7464, 0.3894], ["O", 0.7219, 0.2997, 0.3463], ["N", 0.909, 0.432, 0.5027], ["N", 0.6374, 0.9675, 0.3986], ["O", 0.1894, 0.5687, 0.9065], ["O", 0.0671, 0.2311, 0.5481], ["N", 0.7913, 0.8285, 0.6096], ["N", 0.6175, 0.1033, 0.8422], ["O", 0.9813, 0.9246, 0.436], ["Sc", 0.401, 0.9421, 0.6695], ["Sc", 0.473, 0.142, 0.7822], ["O", 0.9054, 0.0679, 0.3646], ["Ti", 0.0169, 0.0428, 0.4976], ["O", 0.6477, 0.9611, 0.2843], ["N", 0.5657, 0.7046, 0.8478], ["Ti", 0.0373, 0.4385, 0.8616], ["Sc", 0.7004, 0.6397, 0.3062], ["Sc", 0.4233, 0.6096, 0.681], ["O", 0.0483, 0.9819, 0.8547], ["O", 0.2055, 0.2053, 0.3324], ["O", 0.4843, 0.5586, 0.4121], ["Sc", 0.556, 0.8962, 0.8064], ["O", 0.3615, 0.7625, 0.8299], ["O", 0.2947, 0.402, 0.8729], ["Ti", 0.2797, 0.0673, 0.355], ["N", 0.1744, 0.5168, 0.7993], ["O", 0.2675, 0.7786, 0.4835], ["O", 0.4135, 0.1026, 0.3002], ["O", 0.7128, 0.7878, 0.3618], ["O", 0.3125, 0.3358, 0.5846], ["Sc", 0.3169, 0.2829, 0.7267], ["Ti", 0.8734, 0.7477, 0.5663], ["N", 0.5448, 0.252, 0.5717], ["N", 0.8015, 0.4112, 0.6339], ["N", 0.833, 0.0123, 0.4971], ["Ti", 0.6411, 0.5535, 0.457], ["Ti", 0.3452, 0.6029, 0.4218], ["O", 0.129, 0.2368, 0.7599], ["Sc", 0.4682, 0.2131, 0.468], ["Ti", 0.5607, 0.8138, 0.3321], ["O", 0.759, 0.5781, 0.3933], ["N", 0.4023, 0.1512, 0.6856], ["H", 0.7424, 0.8881, 0.2531], ["H", 0.8073, 0.8233, 0.2089], ["H", 0.0054, 0.3774, 0.2932], ["H", 0.9747, 0.7514, 0.277], ["H", 0.6192, 0.715, 0.8857], ["H", 0.6134, 0.129, 0.8848], ["H", 0.1236, 0.7229, 0.8681], ["H", 0.0494, 0.9503, 0.894]]}, "structure_after_r2scan": {"lattice_angstrom": [[10.97, 0.0, 0.0], [-5.485, 9.5, 0.0], [0.0, 0.0, 22.892]], "sites_fractional": [["W", 0.1723, 0.5435, 0.0743], ["S", 0.8393, 0.2112, 0.0053], ["S", 0.8373, 0.2092, 0.1428], ["W", 0.3391, 0.8775, 0.0745], ["S", 0.0048, 0.5424, 0.0059], ["S", 0.0051, 0.5435, 0.1427], ["W", 0.1723, 0.0436, 0.074], ["S", 0.8387, 0.7097, 0.0047], ["S", 0.8389, 0.7094, 0.1417], ["W", 0.3382, 0.3766, 0.0741], ["S", 0.0057, 0.0444, 0.0055], ["S", 0.0049, 0.0427, 0.1422], ["W", 0.5051, 0.7103, 0.0738], ["S", 0.1715, 0.3765, 0.0059], ["S", 0.1721, 0.3768, 0.1432], ["W", 0.5048, 0.2101, 0.0739], ["S", 0.1726, 0.8768, 0.0053], ["S", 0.1714, 0.8767, 0.1427], ["W", 0.6716, 0.5431, 0.0736], ["S", 0.3381, 0.2104, 0.0052], ["S", 0.3386, 0.2102, 0.1427], ["W", 0.8381, 0.8763, 0.0733], ["S", 0.5043, 0.5431, 0.0051], ["S", 0.5058, 0.5441, 0.1424], ["W", 0.6715, 0.0442, 0.0732], ["S", 0.3393, 0.7117, 0.0065], ["S", 0.3393, 0.7106, 0.1431], ["W", 0.8381, 0.3765, 0.0743], ["S", 0.5041, 0.0434, 0.005], ["S", 0.5062, 0.0445, 0.1426], ["W", 0.0054, 0.7099, 0.0737], ["S", 0.6718, 0.3764, 0.0052], ["S", 0.6713, 0.3765, 0.1426], ["W", 0.0052, 0.2105, 0.0744], ["S", 0.6715, 0.8769, 0.0046], ["S", 0.671, 0.8776, 0.1407], ["Sc", 0.1714, 0.2306, 0.8393], ["O", 0.2687, 0.968, 0.6036], ["N", 0.9789, 0.2549, 0.8549], ["Ti", 0.5934, 0.3143, 0.6672], ["Ti", 0.6199, 0.6582, 0.7799], ["O", 0.1352, 0.9323, 0.3459], ["Sc", 0.2274, 0.7466, 0.7661], ["Sc", 0.1852, 0.9196, 0.5233], ["O", 0.7873, 0.8566, 0.2478], ["O", 0.2677, 0.1326, 0.5042], ["Ti", 0.83, 0.2605, 0.6529], ["O", 0.4401, 0.9664, 0.7529], ["Sc", 0.9999, 0.8534, 0.7888], ["O", 0.0103, 0.6009, 0.403], ["O", 0.5014, 0.6625, 0.2952], ["O", 0.5249, 0.0741, 0.4906], ["Sc", 0.6449, 0.8462, 0.5443], ["O", 0.1339, 0.6533, 0.5687], ["N", 0.9619, 0.7298, 0.6251], ["O", 0.8802, 0.2933, 0.4101], ["O", 0.9976, 0.7469, 0.491], ["O", 0.5657, 0.4665, 0.283], ["O", 0.254, 0.4304, 0.6741], ["O", 0.38, 0.0479, 0.4029], ["Ti", 0.788, 0.9593, 0.4128], ["O", 0.8672, 0.4151, 0.8374], ["O", 0.7643, 0.0379, 0.7699], ["O", 0.0309, 0.5882, 0.7161], ["O", 0.7074, 0.562, 0.5475], ["O", 0.9742, 0.3052, 0.2972], ["O", 0.4995, 0.9114, 0.5839], ["O", 0.6076, 0.7816, 0.7267], ["O", 0.0246, 0.9545, 0.5541], ["O", 0.3273, 0.7385, 0.6831], ["Ti", 0.5094, 0.5001, 0.5776], ["Sc", 0.8477, 0.505, 0.7673], ["Ti", 0.0708, 0.6295, 0.4864], ["O", 0.8726, 0.3087, 0.7341], ["O", 0.4688, 0.427, 0.4939], ["Ti", 0.8176, 0.2042, 0.8096], ["N", 0.4691, 0.6415, 0.5852], ["O", 0.158, 0.882, 0.7318], ["O", 0.5281, 0.4492, 0.6521], ["O", 0.0336, 0.4046, 0.6339], ["Ti", 0.5917, 0.1127, 0.5705], ["O", 0.2316, 0.5368, 0.4851], ["O", 0.7947, 0.6628, 0.7827], ["Ti", 0.3293, 0.5928, 0.857], ["Sc", 0.2569, 0.3563, 0.4945], ["N", 0.6318, 0.1363, 0.6549], ["Ti", 0.836, 0.4351, 0.4137], ["Ti", 0.0032, 0.5854, 0.636], ["O", 0.1694, 0.1542, 0.6515], ["O", 0.0589, 0.7156, 0.8255], ["O", 0.9085, 0.7171, 0.3015], ["O", 0.4558, 0.5163, 0.7536], ["O", 0.7068, 0.7439, 0.4843], ["Sc", 0.3321, 0.1793, 0.5982], ["Sc", 0.0841, 0.9315, 0.6626], ["O", 0.474, 0.7802, 0.4764], ["Sc", 0.7662, 0.1617, 0.3328], ["O", 0.0941, 0.2307, 0.4396], ["Ti", 0.0811, 0.2712, 0.359], ["Sc", 0.9208, 0.2652, 0.4938], ["Sc", 0.7964, 0.9548, 0.6912], ["N", 0.4409, 0.3033, 0.3776], ["O", 0.6469, 0.3544, 0.7459], ["Ti", 0.7465, 0.4094, 0.5497], ["Ti", 0.4553, 0.9388, 0.4315], ["O", 0.9439, 0.926, 0.7205], ["Ti", 0.5554, 0.3123, 0.317], ["O", 0.6723, 0.3918, 0.4598], ["O", 0.3796, 0.7774, 0.3712], ["O", 0.2259, 0.4654, 0.3698], ["O", 0.7785, 0.227, 0.5584], ["Sc", 0.093, 0.4077, 0.7304], ["O", 0.3377, 0.2115, 0.7998], ["Ti", 0.116, 0.2835, 0.6228], ["Sc", 0.3384, 0.7177, 0.5509], ["O", 0.9202, 0.1492, 0.65], ["Sc", 0.3924, 0.4518, 0.3327], ["Sc", 0.9777, 0.775, 0.3896], ["O", 0.7223, 0.3253, 0.3415], ["N", 0.9104, 0.4548, 0.4984], ["N", 0.632, 0.9946, 0.3936], ["O", 0.1909, 0.5682, 0.9102], ["O", 0.0678, 0.2457, 0.543], ["N", 0.7686, 0.8385, 0.6086], ["N", 0.6248, 0.1209, 0.8404], ["O", 0.9601, 0.9373, 0.4312], ["Sc", 0.41, 0.9591, 0.6683], ["Sc", 0.4815, 0.1624, 0.7795], ["O", 0.9023, 0.0926, 0.3582], ["Ti", 0.0048, 0.0563, 0.4937], ["O", 0.6509, 0.9862, 0.2789], ["N", 0.5661, 0.7188, 0.8472], ["Ti", 0.0427, 0.4466, 0.8626], ["Sc", 0.7045, 0.6711, 0.3046], ["Sc", 0.429, 0.6303, 0.6791], ["O", 0.0515, 0.0023, 0.8531], ["O", 0.2042, 0.2333, 0.3236], ["O", 0.4827, 0.5757, 0.4085], ["Sc", 0.5593, 0.9129, 0.8054], ["O", 0.3636, 0.7804, 0.8319], ["O", 0.3064, 0.419, 0.8716], ["Ti", 0.2867, 0.1033, 0.3447], ["N", 0.177, 0.5324, 0.8], ["O", 0.2634, 0.8099, 0.4792], ["O", 0.4126, 0.1449, 0.2863], ["O", 0.7027, 0.8095, 0.3611], ["O", 0.3092, 0.3515, 0.5783], ["Sc", 0.3243, 0.3042, 0.7235], ["Ti", 0.8586, 0.7628, 0.5695], ["N", 0.5488, 0.2646, 0.5697], ["N", 0.8076, 0.4325, 0.6299], ["N", 0.8255, 0.034, 0.4931], ["Ti", 0.6377, 0.57, 0.4543], ["Ti", 0.3535, 0.6322, 0.4217], ["O", 0.1384, 0.2601, 0.758], ["Sc", 0.4668, 0.2238, 0.4632], ["Ti", 0.5571, 0.8394, 0.3279], ["O", 0.758, 0.6028, 0.3908], ["N", 0.4153, 0.1727, 0.6862], ["H", 0.7484, 0.9214, 0.2537], ["H", 0.8871, 0.9155, 0.2409], ["H", 0.0031, 0.401, 0.2868], ["H", 0.9862, 0.7799, 0.277], ["H", 0.6227, 0.732, 0.8846], ["H", 0.617, 0.1473, 0.8825], ["H", 0.0838, 0.7191, 0.8662], ["H", 0.9951, 0.9793, 0.888]]}, "definitions": "The barrier for holes is the channel's valence edge less the insulator's, and that for electrons is the insulator's conduction edge less the channel's. By our own rule, the glass's valence edge passes over one filled level for every 20 anions, which in oxides usually puts it 0.2 to 0.7 eV under the highest, and with nitrogen can put it further. Its conduction edge passes over up to as many empty levels that are spread over fewer than ten atoms.", "run_times": ["r²SCAN and HSE06 on the channel in our DFT code, 2 runs (3 to 12 atoms): 22 to 28 s each on 16 vCPUs (AMD EPYC, Intel Xeon).", "melt, quench and vibrations of the glass with PET-MAD, 6 runs (109 atoms): 969 to 2,517 s each on 4 vCPUs (AMD EPYC, Intel Xeon).", "r²SCAN relaxation of the glass in our DFT code, 6 runs (109 atoms): 212 to 484 s each on 16 vCPUs (AMD EPYC).", "levels of the glass in our DFT code, once with HSE06 and twice with dielectric-dependent PBE0, 6 runs (109 atoms): 294 to 658 s each on 16 vCPUs (AMD EPYC, Intel Xeon).", "melt and quench of the film with PET-MAD, 16 runs (131 atoms): 797 to 1,098 s each on 4 vCPUs (Intel Xeon).", "relaxation of the sheet on the film with PET-MAD and D3, 16 runs (167 atoms): 340 to 648 s each on 4 vCPUs (AMD EPYC, Intel Xeon).", "r²SCAN+rVV10 relaxation of the stack in our DFT code, 16 runs (167 atoms): 54 to 185 s each on 16 vCPUs (AMD EPYC, Intel Xeon)."]}